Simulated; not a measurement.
{"formula": "Cu3Co3Se8", "space_group": "R-3m", "property": "magnetic ground state among collinear orders", "method": {"name": "r²SCAN", "program": "dft", "known_error": "On metals of V to Ni other than oxides and halides in our tests, it told rightly whether a magnet has a net moment or is an antiferromagnet in 82 of 96, made strong magnets' net moments 14% too large on average, and gave moments to 13 of 22 that have no magnetic order. Its competing phases and elements may have used any of our builds. Put on one zero, their energies agreed within 0.13 meV per atom in nine of ten, but about one magnetic run in fifty ended in another state."}, "structure": {"cell": {"a": 7.034, "c": 17.681}, "sites": [["Cu", "3a", 0, 0, 0], ["Cu", "6c", 0, 0, 0.3734], ["Co", "9d", 0.5, 0, 0.5], ["Se", "6c", 0, 0, 0.238], ["Se", "18h", 0.1536, 0.8464, 0.091]], "relaxed_in": "r²SCAN", "starting_structure": "a calculated one from the Alexandria database"}, "values": {"magnetic_order": "none", "kind_of_order_is_decided_in_this_method": true, "net_moment_μB_per_formula_unit": 0.0}, "ground_state": {"method": "r²SCAN", "program": "dft", "energy_above_hull_meV_per_atom": 23}, "notes_on_the_results": {"notes": ["No lower state came from starting with parallel or opposed spins."]}}